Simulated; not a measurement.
{"formula": "Sr5Au2Ge2", "space_group": "Cmce", "property": "electric field gradients and quadrupole couplings", "method": {"name": "r²SCAN", "program": "dft", "known_error": "These runs use's own PAW data, which differ from the ground state's."}, "notes": ["The gradients are for atoms at rest. Vzz is the tensor's principal value of largest size. A coupling is the size of eQVzz/h, for the isotope's tabulated quadrupole moment Q (Stone, IAEA, INDC(NDS)-0833, 2021). A site's number counts its element's sites in the structure's order.", "Spin–orbit coupling is left out, which can move the gradients at and beside Au. In our tests it moved some heavy elements' by next to nothing, and Bi's in Bi₂Se₃ by over half."], "caution": "Some of these results are doubtful; see the notes after them.", "values": {"sites": {"Sr1": {"Vzz_1e21_V_per_m2": 7.03, "asymmetry": 0.16, "isotope": "87Sr", "quadrupole_coupling_size_MHz": 51.9, "highest_NQR_line_MHz": 8.62}, "Sr2": {"Vzz_1e21_V_per_m2": 2.07, "asymmetry": 0.65, "isotope": "87Sr", "quadrupole_coupling_size_MHz": 15.3, "highest_NQR_line_MHz": 2.46}, "Au": {"Vzz_1e21_V_per_m2": -10.3, "asymmetry": 0.24, "Vzz_axis": "at 27° to its shortest bond (to Sr)", "isotope": "197Au", "quadrupole_coupling_size_MHz": 136, "highest_NQR_line_MHz": 68.8}, "Ge": {"Vzz_1e21_V_per_m2": 9.61, "asymmetry": 0.62, "isotope": "73Ge", "quadrupole_coupling_size_MHz": 45.5, "highest_NQR_line_MHz": 7.35}}}, "structure": {"cell": {"a": 16.502, "b": 8.198, "c": 8.282}, "sites": [["Sr", "4a", 0, 0, 0], ["Sr", "16g", 0.1373, 0.1729, 0.3289], ["Au", "8d", 0.2049, 0, 0], ["Ge", "8f", 0, 0.1135, 0.6128]], "relaxed_in": "r²SCAN", "starting_structure": "a calculated one from the Alexandria database"}, "ground_state": {"method": "r²SCAN", "program": "dft", "energy_above_hull_meV_per_atom": 59, "magnetic_order": "none"}, "notes_on_the_results": {"notes": ["By Löwdin's projections in the DFT code, Au's d orbitals hold 9.73 electrons, and dxy + dx²−y² − (dxz + dyz)/2 − dz² is −0.01, with z along the axis of Vzz. These counts move charge from anions to cations, so they compare only between sites with like neighbours, and to about 0.03 electron. A positive imbalance makes Vzz more positive, but uneven p orbitals, which aren't counted, often outweigh it.", "The gradient at Au is less sure than the known error says. Those of linear gold(I) were 11 to 38% too small, and those of square-planar gold(III) up to 1.9 mm/s off, most of all where the measured one is near zero.", "At Sr1, Sr2 and Ge, a coarser mesh of k-points may change the gradient by up to a quarter, or by 0.04 × 10²¹ V/m² where it is small."]}, "run_times": {"this_property": ["r²SCAN single point with electric field gradients (18 atoms, 320 k-points): 12 min on 4 vCPUs (Intel Xeon).", "r²SCAN single point with electric field gradients on a coarser k-mesh as a check (18 atoms, 144 k-points): 2.0 min on 4 vCPUs (Intel Xeon).", "r²SCAN single point (18 atoms, 144 k-points): 25 s on 16 vCPUs (AMD EPYC).", "Together these used 65 vCPU-minutes."]}}